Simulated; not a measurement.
{"what": "Modifying a surface, as before an etch: added N, on bare Ir(111)", "coverage": "9 N atoms in the cell, which is 11.8 per nm², or 3/4 for each (1×1) cell of the unreconstructed face", "series": "The coverage changes, through 1, 3, 4, 6, 9 and 12 in the cell.", "method": "Plane-wave PAW DFT in our DFT code, with a smooth cutoff centred on 570 eV, a shifted 4×4 mesh, a dipole correction, and Gaussian smearing of 0.2 eV, extrapolated to zero. Slabs and gases were relaxed in r²SCAN+rVV10. RPBE and rev-vdW-DF2 are single points on the r²SCAN+rVV10 structures and lattice, and of those only rev-vdW-DF2 has dispersion. The cell keeps the untreated lattice, so a modified layer can be strained. Energies have no zero-point, thermal or spin–orbit terms, and none is a barrier. Each slab's energy had a search for lower electronic states, spin-polarised ones included. Each gas is the lowest of a few shapes, in each functional's own lowest spin, which needn't be the measured ground state.", "starting_surface": "Ir₆₀, over 76.4 Å². The slab was cut from the bulk crystal, with 5 atomic layers. The lowest 2 are held at the bulk's places.", "search": "Basin hopping with short anneals, on the learned potentials PET-MAD-XS and PET-MAD-S (1.6), which have no spin, tried 11,736 structures, with the added atoms on the surface, in its bonds and beneath it. From the lowest, 400 more were tried on another learned potential. In at least one round the lowest there didn't count, as part of its layer had come off or stood too high. The lowest structures on like materials, at a lower coverage (repeated at other sites) and with other added elements were also tried here, first on a learned potential. The surface's own atoms could move, but none was added or lost. A structure didn't count if a molecule had come off, if two like added atoms had bonded, if one lay among the held atoms, or if it stood over 6 Å above the starting top. DFT calculated 23 of them, among them 2 with the fcc and hcp hollows swapped, and relaxed 6, with PET-MAD-S choosing the optimiser's steps. DFT ranked them without spin, apart from the few that had a search for lower states, and then tried 11 of the others again with spin. The lowest in this cell needn't be the real surface's form, nor one that it can reach.", "known_errors": "This kind's check against measurements passed for structures, and missed for energies and levels. In r²SCAN+rVV10, 25 bond lengths of adatoms on metals, Si and Ge were off by a mean 1.3% (0.03 Å), and the commonest site was right in all 30 layers, though for I on Ni(100) the lowest structure was a rebuilt one, and not the measured overlayer. It overbound H, O, Cl and I on metals by a mean 12% of the bond to the free atom (0.41 eV in 14 cases, against a mark of 8%), and by 28% in the four with a halogen. On those 14, rev-vdW-DF2 erred by 12% and RPBE by 5%. They take the lowest calculated coverage, which can be below the measured one. In r²SCAN+rVV10, eight changes of a work function, ionisation energy or electron affinity were off by a mean 38% (0.51 eV, against a mark of 25%), and 11 of 12 measured signs were right. The largest error was 87% (2.6 eV), for O on diamond, where the search found a rebuilt layer that the real surface needn't have. Against nine measured enthalpies of reactions among main-group gases, the bare electronic energies were off by a mean 2% (0.16 eV) in r²SCAN+rVV10, 8% in RPBE, 5% in rev-vdW-DF2 and 2% in HSE06. Against four of tungsten's fluorides, which also lack spin–orbit coupling, r²SCAN+rVV10 overbound by a mean 7% (0.9 eV). Removal energies haven't been checked against measurements, and aren't etch rates. They can jump by several eV between coverages, with how well the hole heals. Of about 1,600 whose remaining atoms another calculation also reached, a fifth were over 10% lower with the rest in its lowest known form. RPBE's removal energies can be far below the others'. In one test each on Si, TiN and HfO₂, relaxing the slabs in RPBE at its own volume raised them by 1, 5 and 19% (up to 0.65 eV), which closed under a fifth of that difference. A second search, twice as hard and from another seed, ended over 0.05 eV a cell above or below the first in 3 of 78 plain overlayers, and in 33 of 76 rebuilt layers. Those 33 differed by a median 3% of the mean reaction energy (0.04 eV), and four by over 10%. On the same structures and one k-point, VASP differed from our DFT code by a mean 0.7% in both 173 reaction energies (0.01 eV) and 100 removal energies (0.03 eV).", "lowest_structure_in_r²SCAN+rVV10": "The added atoms lie on the surface, and break none of its back bonds.", "reaction_energies_eV (negative is downhill)": [{"reaction": "1/2 N₂(g) → N(surface)", "mean_from_the_starting_surface": {"r²SCAN+rVV10": 0.46, "RPBE": 0.94, "rev-vdW-DF2": 0.53}, "methods_on_its_sign": "they agree", "mean_from_6_to_9_in_the_cell": {"r²SCAN+rVV10": 1.18, "RPBE": 1.65, "rev-vdW-DF2": 1.23}}, {"reaction": "N(g) → N(surface)", "mean_from_the_starting_surface": {"r²SCAN+rVV10": -4.33, "RPBE": -4.11, "rev-vdW-DF2": -4.63}, "methods_on_its_sign": "they agree"}, {"reaction": "NH₃(g) → N(surface) + 3/2 H₂(g)", "mean_from_the_starting_surface": {"r²SCAN+rVV10": 1.46, "RPBE": 1.75, "rev-vdW-DF2": 1.37}, "methods_on_its_sign": "they agree"}], "taking_off_an_atom": {"about": "The energy to take one atom of the surface into the gas, alone or with ligands from within 5 Å. PET-MAD-S ranked up to 12 unlike atoms that have enough within that reach, mostly with only their own and the nearest others, and DFT relaxed what the easiest of those left behind. That had no further search, so each value is an upper bound on its reaction's energy in this cell. A lone atom was taken from a modified site. Bonds and moves are net changes, since a like atom can drop into the hole. Only these products were tried.", "from_this_surface": [{"leaves_as": "Ir(g)", "its_unpaired_electrons_in_r²SCAN+rVV10": 3, "energy_eV": {"r²SCAN+rVV10": 8.58, "RPBE": 7.35, "rev-vdW-DF2": 8.65}, "methods_on_the_sign": "they agree", "bonds_cut": {"Ir–Ir": 9, "Ir–N": 2}, "atoms_tried": 2, "largest_move_of_the_rest_Å": 0.38}], "from_the_starting_surface": [{"leaves_as": "Ir(g)", "its_unpaired_electrons_in_r²SCAN+rVV10": 3, "energy_eV": {"r²SCAN+rVV10": 9.39, "RPBE": 8.04, "rev-vdW-DF2": 9.35}, "methods_on_the_sign": "they agree", "bonds_cut": {"Ir–Ir": 9}, "atoms_tried": 1, "largest_move_of_the_rest_Å": 0.05}]}, "the_modified_layer": {"about": "All in r²SCAN+rVV10, as means over each group. For the surface's own atoms, two numbers are the values before and after the modification. Bonds are judged by distance. A back bond joins two of the starting surface's atoms, other than H and terminal groups, and counts as broken once it's 25% longer or another atom has gone into it. ICOHP (more negative for a stronger covalent bond, and not a bond energy) and the bond order ICOBI come from our DFT code's own, still provisional projection, and compare only between bonds of the same elements. Bader's charges are left out where their basins are in doubt. Löwdin's depend on the projection, and show only trends.", "added_atoms": [{"atoms": "6 N, bonded to 3 Ir, in an fcc hollow", "height_over_those_Å": 1.22, "Bader_charge_e": -0.66, "Löwdin_charge_e": -0.56, "N–Ir": {"length_Å": 1.978, "range_Å": [1.95, 2.01], "ICOHP_eV": -4.52, "ICOBI": 0.66}}, {"atoms": "3 N, bonded to 3 Ir, in an hcp hollow", "height_over_those_Å": 1.2, "Bader_charge_e": -0.66, "Löwdin_charge_e": -0.55, "N–Ir": {"length_Å": 1.971, "range_Å": [1.94, 2.03], "ICOHP_eV": -4.66, "ICOBI": 0.66}}], "lowest_and_highest_added_atom_over_the_starting_top_Å": [1.33, 1.38], "mean_distance_to_the_nearest_like_added_atom_Å": {"N": 2.73}, "the_surface's_atoms": [{"atoms": "9 Ir, bonded to 2 N of the added atoms", "rise_Å": 0.14, "Bader_charge_e": [-0.07, 0.48], "change_of_Löwdin_charge_e": 0.45, "back_bonds_an_atom": {"before": 9.0, "kept": 9.0}, "kept_back_bonds": {"to": "Ir", "length_Å": [2.699, 2.743], "ICOHP_eV": [-1.53, -1.15], "ICOBI": [0.277, 0.201]}}, {"atoms": "3 Ir, bonded to 3 N of the added atoms", "rise_Å": 0.17, "Bader_charge_e": [-0.07, 0.63], "change_of_Löwdin_charge_e": 0.59, "back_bonds_an_atom": {"before": 9.0, "kept": 9.0}, "kept_back_bonds": {"to": "Ir", "length_Å": [2.699, 2.752], "ICOHP_eV": [-1.53, -1.1], "ICOBI": [0.277, 0.195]}}], "broken_back_bonds_in_the_cell": 0}, "levels_eV": {"work_function_before_and_after": {"r²SCAN+rVV10": [5.65, 6.73], "RPBE": [5.36, 6.38], "rev-vdW-DF2": [5.77, 6.77]}, "its_change": {"r²SCAN+rVV10": 1.08, "RPBE": 1.02, "rev-vdW-DF2": 1.0}}, "other_structures": {"others_that_r²SCAN+rVV10_relaxed_to_within_0.01_to_0.2_eV_a_cell": 0, "some_with_other_sites_or_bonds (which needn't be the next lowest)": [{"r²SCAN+rVV10_energy_above_this_one_eV_a_cell": 0.21, "added_atoms": "6 N bonded to 3 Ir, in an hcp hollow; 3 N bonded to 3 Ir, in an fcc hollow. Broken bonds of the surface's own: 0."}, {"r²SCAN+rVV10_energy_above_this_one_eV_a_cell": 0.55, "added_atoms": "7 N bonded to 3 Ir, in an hcp hollow; 2 N bonded to 3 Ir, in an fcc hollow. Broken bonds of the surface's own: 0."}, {"r²SCAN+rVV10_energy_above_this_one_eV_a_cell": 0.62, "added_atoms": "8 N bonded to 3 Ir; 1 N bonded to 4 Ir, with at least one of those over 0.6 Å above it. Broken bonds of the surface's own: 9."}]}, "structure": {"about": "Relaxed in r²SCAN+rVV10, in Cartesian Å, and without its 36 deepest atoms.", "cell": [[9.391, 0.0, 0.0], [-4.695, 8.133, 0.0], [0.0, 0.0, 28.0]], "added": ["N 0.07 5.44 12.18", "N 0.07 8.12 12.18", "N 4.67 2.78 12.18", "N 6.99 4.12 12.18", "N -0.02 2.64 12.18", "N 2.30 1.30 12.18", "N 7.79 0.07 12.13", "N -3.84 6.78 12.13", "N 3.09 5.36 12.13"], "others": ["Ir -0.78 4.07 10.97", "Ir 3.91 1.36 10.97", "Ir 1.52 2.64 10.96", "Ir -0.70 6.78 10.96", "Ir 6.22 2.79 10.96", "Ir 3.91 6.78 10.94", "Ir -3.10 8.11 10.92", "Ir 8.57 1.37 10.92", "Ir -3.10 5.45 10.92", "Ir 6.27 0.04 10.92", "Ir 1.57 5.38 10.92", "Ir 3.88 4.05 10.92", "Ir 7.82 2.70 8.62", "Ir -1.57 8.12 8.62", "Ir -1.57 5.43 8.61", "Ir 5.49 1.35 8.61", "Ir 0.80 4.07 8.61", "Ir 3.13 2.72 8.61", "Ir 0.78 1.35 8.60", "Ir 0.79 6.78 8.60", "Ir 5.47 4.07 8.60", "Ir 5.46 6.78 8.59", "Ir 3.14 8.12 8.59", "Ir 3.14 5.44 8.59"]}, "run_times": ["r²SCAN+rVV10 relaxation of the starting surface in our DFT code, with other functionals' single points (60 atoms): 1,848 s on 16 vCPUs (AMD EPYC).", "r²SCAN+rVV10 relaxations of a gas in our DFT code, with other functionals' single points, 5 runs (1 to 4 atoms): 29 to 1,211 s each on 8 vCPUs (AMD EPYC, Intel Xeon).", "relaxations with the treatment undone, on the learned potential PET-MAD-S (1.6): 39 s on 32 vCPUs (AMD EPYC 9755).", "r²SCAN+rVV10 relaxations of the surfaces that products leave behind, in our DFT code, with other functionals' single points, 2 runs (59 to 68 atoms): 1,683 to 1,747 s each on 32 vCPUs (AMD EPYC, Intel Xeon).", "basin hopping on the learned potentials PET-MAD-XS and PET-MAD-S (1.6), 2 runs (69 atoms): 1,068 to 1,135 s each on 16 vCPUs (Intel Xeon).", "random changes to structures, with no calculation, 2 runs: 7 to 8 s each on 4 vCPUs (AMD EPYC, Intel Xeon).", "relaxations with a learned potential, and not DFT, 5 runs (69 atoms): 1 to 19 s each on one shared H100.", "r²SCAN+rVV10 relaxations of a coverage's candidates in our DFT code, with other functionals' single points, 4 runs (69 atoms): 2,024 to 3,985 s each on 32 vCPUs (AMD EPYC, AMD EPYC 9755, Intel Xeon, Intel Xeon 6975P-C)."]}